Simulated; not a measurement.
{"formula": "Dy2O3", "space_group": "C2/m", "property": "Seebeck coefficient against doping and temperature", "of": {"carriers": "holes"}, "method": {"name": "Boltzmann equation at a constant relaxation time, on r²SCAN's bands with spin–orbit coupling", "program": "VASP 6.6.1 and BoltzTraP2 26.3.1"}, "notes": ["The bands are VASP's, with its own PAW files, since our DFT code can't give spin–orbit coupling with the PAW files that we made to hold 4f in the core. So their gap without the coupling can differ from the ground state's.", "BoltzTraP2 interpolated the bands from 191 k-points that symmetry leaves distinct, and misses further points near the edges by about 2 meV.", "Each mass is that of one parabolic band with as many holes and the same conductivity or Seebeck coefficient.", "The values without an axis are for grains of all orientations side by side. In so low a symmetry the axes are the conductivity's principal ones, which are found anew at each doping and temperature.", "While one sign of carrier conducts, the coefficient depends on how the relaxation time changes with energy, and not on its length. The second set of values has scattering in proportion to the density of states, which in doped crystals missed measurements by more, nearly always falling short, and sometimes had the wrong sign.", "Doping only moves the Fermi level in the static crystal's bands, which is crude at 10²¹ per cm³. Phonon drag and polarons are left out, and whether the crystal can be so doped or so heated isn't calculated.", "The remaining notes are on the crystal's structure and ground state.", "Dy is calculated as trivalent, with its 4f electrons held in the core, so their moment and levels are left out. Its PAW file is pslibrary's, regenerated with an added f projector that was set by agreement with VASP.", "The gap in r²SCAN is usually too narrow, but the 4f levels that are left out, above all Pr's and Tb's, can really lie inside a wide gap, and make the real one narrower still."], "caution": "Some of these results are doubtful; see the notes after them.", "values": {"net_doping_per_cm3": [1e+18, 1e+19, 1e+20, 1e+21], "seebeck_coefficient_microvolt_per_K": {"300 K": [706, 509, 320, 164], "600 K": [815, 617, 419, 227], "900 K": [858, 660, 462, 265]}, "seebeck_coefficient_with_scattering_by_density_of_states_microvolt_per_K": {"300 K": [562, 366, 180, 58], "600 K": [713, 515, 319, 144], "900 K": [789, 591, 394, 205]}, "seebeck_coefficient_by_axis_microvolt_per_K": {"best conducting": {"300 K": [702, 505, 313, 146], "600 K": [800, 602, 404, 212], "900 K": [845, 647, 448, 252]}, "second": {"300 K": [687, 490, 305, 170], "600 K": [814, 615, 418, 228], "900 K": [853, 654, 456, 259]}, "third": {"300 K": [768, 570, 377, 194], "600 K": [846, 648, 450, 253], "900 K": [887, 689, 491, 294]}}, "conductivity_over_relaxation_time_1e18_per_ohm_m_s": {"300 K": [0.0077, 0.077, 0.74, 6.2], "600 K": [0.0049, 0.049, 0.48, 4.5], "900 K": [0.0036, 0.036, 0.36, 3.4]}, "conductivity_over_relaxation_time_by_axis_1e18_per_ohm_m_s": {"best conducting": {"300 K": [0.011, 0.11, 1.0, 8.5], "600 K": [0.0062, 0.062, 0.61, 5.5], "900 K": [0.0043, 0.043, 0.43, 4.0]}, "second": {"300 K": [0.0089, 0.088, 0.82, 6.4], "600 K": [0.0053, 0.053, 0.52, 4.8], "900 K": [0.0038, 0.038, 0.38, 3.6]}, "third": {"300 K": [0.0035, 0.035, 0.36, 3.7], "600 K": [0.0032, 0.032, 0.31, 3.1], "900 K": [0.0027, 0.027, 0.27, 2.6]}}, "fermi_level_below_the_valence_band_top_eV": {"300 K": [-0.14, -0.08, -0.01, 0.06], "600 K": [-0.36, -0.24, -0.12, 0.01], "900 K": [-0.6, -0.43, -0.25, -0.06]}, "conductivity_mass_in_electron_masses": {"300 K": [3.6, 3.7, 3.8, 4.5], "600 K": [5.8, 5.8, 5.8, 6.3], "900 K": [7.8, 7.8, 7.9, 8.3]}, "seebeck_mass_in_electron_masses": {"300 K": [5.2, 5.2, 5.6, 6.9], "600 K": [6.0, 6.0, 6.0, 6.0], "900 K": [5.6, 5.6, 5.6, 5.5]}, "highest_power_factor_over_relaxation_time_1e10_W_per_m_K2_s": {"300 K": 17, "600 K": 23, "900 K": 24}, "doping_at_that_power_factor_per_cm3": {"300 K": 1e+21, "600 K": 1e+21, "900 K": 1e+21}, "seebeck_coefficient_at_that_power_factor_microvolt_per_K": {"300 K": 164, "600 K": 227, "900 K": 265}, "gap_of_these_bands_eV": 4.56}, "structure": {"cell": {"a": 13.91, "b": 3.486, "c": 8.596, "beta": 100.07}, "sites": [["Dy", "4i", 0.135, 0, 0.487], ["Dy", "4i", 0.1907, 0, 0.1373], ["Dy", "4i", 0.4669, 0, 0.1869], ["O", "2a", 0, 0, 0], ["O", "4i", 0.0287, 0, 0.6564], ["O", "4i", 0.2941, 0, 0.3764], ["O", "4i", 0.3251, 0, 0.0299], ["O", "4i", 0.3721, 0, 0.7175]], "relaxed_in": "r²SCAN", "starting_structure": "a calculated one from the Open Quantum Materials Database"}, "ground_state": {"method": "r²SCAN", "program": "our DFT code", "energy_above_hull_meV_per_atom": 27, "magnetic_order_without_4f_moments": "none"}, "notes_on_the_results": {"notes": ["The bands have a gap of 4.56 eV, against a gap of 4.58 eV without spin–orbit coupling. The 4f electrons of Dy are held in the core. That leaves out their moments, which would scatter the carriers, and their levels, which may lie in the gap and trap them.", "Within 0.3 eV of their top, the valence bands have maxima at Γ (one valley), at a point near k = (0.8, 0.24, 0.1) (2 valleys, 0.08 eV lower), at Γ (one valley, 0.08 eV lower), at the zone-boundary point k = (0, 0, 0.5) (one valley, 0.13 eV lower) and further off at other points. Here k is in the reciprocal axes of the conventional cell. Valleys with a barrier of under 15 meV between them count as one.", "The highest power factor is sought among the dopings of 10¹⁷ to 10²¹ per cm³ that give the coefficient the carriers' own sign, and leave the Fermi level within 0.5 eV of the gap. At 300, 600 and 900 K it is still rising at one of those limits.", "The remaining notes are on the crystal's structure and ground state.", "The crystal lies 27 meV per atom above another structure of this formula, one from the Materials Project in space group Ia-3."], "on_the_method": {"known_error": "In our only tests with gaps over 1 eV in r²SCAN, on three oxides and TiCoSb, whose gaps reach 2.2 eV, it fell short of all 14 measured coefficients, typically by a third."}}, "run_times": {"this_property": ["VASP, r²SCAN single point (15 atoms, 36 k-points, light settings): 2.2 min on 4 vCPUs (AMD EPYC).", "VASP, r²SCAN single point (15 atoms, 108 k-points): 75 s on 16 vCPUs (AMD EPYC).", "VASP, r²SCAN single point with band energies (15 atoms, 60 k-points, bands at 125 k-points): 2.9 min on 16 vCPUs (AMD EPYC).", "VASP, r²SCAN+SOC single point with band energies, 2 runs (15 atoms, 60 k-points): 16 min (bands at 64 k-points) and 29 min (bands at 167 k-points) on 16 vCPUs (AMD EPYC).", "BoltzTraP2, band interpolation and Boltzmann transport (15 atoms, 15 bands, 191 irreducible k-points): 7 s on 4 vCPUs (AMD EPYC).", "BoltzTraP2, band interpolation and search for valleys (15 atoms, 15 bands, 191 irreducible k-points): 4 s on 4 vCPUs (AMD EPYC).", "Together these used 13 vCPU-hours."]}}